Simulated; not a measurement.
{"material": "amorphous Si₆₀La₃₀P₁₀ oxide", "family": "silicate glasses and oxynitrides", "design": {"base": "Si", "second": "P", "second_percent": 10, "third": "La", "third_percent": 30, "fourth": null, "fourth_percent": 0, "nitrogen": 0}, "nominal_atomic_percent": {"La": 10.34, "O": 65.52, "P": 3.45, "Si": 20.69}, "method": "One cell of this glass, which learned potentials quenched from the melt and DFT then relaxed. One cell's values scatter about the glass's. Springs kept the hot anions from pairing. So fast a quench leaves more disorder than a real glass has, and the composition may really crystallise or unmix. VASP then calculated the cells in r²SCAN+rVV10 at one k-point, without spin. A cell counts as relaxed if no force is over 0.15 eV/Å. A learned potential proposes how the ions follow a strain or a field, and directions in which it slides are pinned. That can leave one cell's modulus a fifth too high. The moduli are Voigt's averages, an upper bound. Neighbours are counted within 1.32 times the cation's usual distance to its three nearest anions, and their means are over the cations. The mean bond length averages each kind of bond's median. The formation energy is from the elements' crystals and molecules, whose runs had their own cutoff and k-meshes, with no correction. The electrons' responses are plain r²SCAN's. The spectrum is of independent electrons on a finer mesh, with the empty bands raised by HSE06's shift. Tauc's line is fitted where α is 30,000 to 200,000 per cm, and no gap is given where it ends well below the cells' lowest transitions. The index is at 633 nm, from ε∞ in a finite field, with that spectrum's dispersion.", "check_against_measurements": {"summary": "Against measurements on dense films and bulk glasses of oxides and oxynitrides, this method's mean error, and its root-mean-square error in a change, were: density 1% low and 5% (45 cases); Young's modulus 18% low and 21% (29 cases); index 1% high and 3% (34 cases); dielectric constant κ 3% low and 37% (76 cases); Tauc gap 13% low and 23% (31 cases, and 1 with no value). Over amorphous materials of all sorts, they were 1% high and 2% for 50 bond lengths, and 1% high and 13% for 53 coordination numbers. No formation energy or thermal conductivity was compared.", "properties": {"density": {"bar": "met", "least_change_taken_as_resolved": "12%"}, "Young's modulus": {"bar": "missed, with an error in a change of 21% (23% among films), against a bar of 11% and 64% for predicting no change", "least_change_taken_as_resolved": "26%"}, "refractive index": {"bar": "missed, with an error in a change of 4.1% among films, against a bar of 3.5% and 19% for predicting no change", "least_change_taken_as_resolved": "7%"}, "dielectric constant κ": {"bar": "missed, with an error in a change of 37% (45% among films), against a bar of 15% and 90% for predicting no change", "least_change_taken_as_resolved": "57%"}, "Tauc gap": {"bar": "missed, with an error in a change of 23%, against a bar of 9% and 39% for predicting no change", "least_change_taken_as_resolved": "26%"}, "mean bond length": {"bar": "missed, with an error in a change of 2.7% among films, against a bar of 2% and 22% for predicting no change", "least_change_taken_as_resolved": "4%"}, "mean coordination number": {"bar": "missed, with an error in a change of 13% (15% among films), against a bar of 10% and 69% for predicting no change", "least_change_taken_as_resolved": "17%"}}}, "known_limit": "In the comparison with measurements, five of nine films with much La or Zr had a calculated κ of 1.6 to 1.8 times the measured one, though two of LaLuO₃ had a third too little. So a rise in κ that comes from adding either may not be real.", "atoms_in_the_cell": {"La": 11, "O": 66, "P": 3, "Si": 21}, "density_g_per_cm3": 3.605, "youngs_modulus_gpa": 54.997, "mean_coordination": 4.857, "mean_bond_length_angstrom": 1.99, "formation_energy_ev_per_atom": -3.198, "static_dielectric_constant": 8.851, "refractive_index": 1.652, "tauc_gap_ev": 6.648, "bulk_modulus_gpa": 47.507, "shear_modulus_gpa": 21.038, "electronic_dielectric_constant": 2.691, "hse06_gap_between_levels_at_gamma_ev": 5.94, "failures": [], "structure_from_the_learned_potential": {"cubic_cell_side_angstrom": 11.453, "positions_angstrom": {"La": [[4.666, 10.972, 3.333], [11.151, 10.696, 0.678], [8.878, 8.135, 2.902], [4.752, 3.584, 1.127], [6.58, 4.416, 4.459], [3.553, 8.119, 0.886], [7.561, 10.614, 5.952], [11.289, 3.995, 1.714], [0.59, 7.063, 10.343], [1.181, 5.286, 6.494], [10.236, 2.444, 4.995]], "O": [[6.24, 10.105, 8.584], [1.882, 9.161, 5.834], [9.871, 0.345, 3.186], [1.573, 6.912, 1.3], [1.224, 5.107, 8.766], [10.879, 3.247, 9.54], [1.532, 11.176, 8.998], [0.209, 7.333, 6.856], [4.298, 2.234, 5.973], [7.289, 8.692, 4.676], [1.679, 8.648, 8.491], [1.622, 9.327, 10.997], [5.366, 0.234, 10.518], [6.652, 3.765, 8.122], [5.241, 11.209, 5.648], [9.138, 3.572, 0.703], [10.561, 10.73, 9.866], [6.928, 3.519, 2.082], [7.599, 6.182, 5.555], [9.115, 3.261, 3.128], [10.871, 3.551, 6.935], [6.096, 3.383, 10.76], [10.797, 6.122, 2.673], [5.286, 7.645, 5.949], [3.148, 6.993, 10.22], [8.001, 3.109, 5.841], [8.829, 2.275, 8.186], [7.398, 8.335, 7.21], [3.786, 9.885, 9.564], [8.71, 10.201, 1.608], [1.001, 7.821, 3.75], [6.941, 6.319, 2.877], [4.384, 0.504, 8.051], [9.795, 6.768, 10.516], [7.202, 11.337, 3.575], [9.52, 0.316, 5.686], [8.202, 1.419, 1.578], [11.279, 10.034, 7.334], [0.449, 0.187, 4.705], [0.471, 2.319, 3.255], [2.822, 1.293, 4.041], [10.961, 8.501, 1.636], [3.378, 8.98, 3.526], [7.439, 5.559, 9.833], [11.124, 1.146, 7.919], [1.397, 11.35, 2.256], [4.433, 3.353, 3.577], [4.803, 5.064, 5.714], [7.682, 6.874, 0.653], [6.607, 1.348, 7.081], [2.361, 2.968, 1.074], [5.329, 7.643, 8.845], [10.007, 9.459, 4.476], [7.682, 8.19, 9.834], [3.446, 6.433, 7.549], [5.928, 8.306, 1.715], [5.222, 6.051, 0.987], [2.955, 0.902, 11.195], [0.502, 1.566, 0.166], [4.842, 5.143, 9.382], [4.925, 1.225, 1.538], [0.611, 4.833, 11.204], [2.909, 6.849, 5.124], [2.16, 3.651, 5.184], [4.13, 10.332, 1.04], [1.989, 2.856, 10.058]], "P": [[8.32, 2.976, 1.813], [6.38, 6.864, 1.57], [1.916, 2.037, 11.409]], "Si": [[5.038, 0.998, 6.656], [6.652, 8.51, 8.657], [2.17, 9.806, 9.551], [4.197, 6.461, 6.071], [3.397, 2.775, 4.678], [6.294, 4.416, 9.58], [8.219, 6.796, 10.514], [11.386, 11.138, 8.569], [4.951, 10.935, 9.158], [8.379, 0.045, 2.489], [2.335, 8.29, 4.525], [10.419, 2.581, 8.164], [0.393, 7.319, 2.329], [4.139, 6.547, 9.05], [4.387, 0.3, 0.358], [1.303, 0.93, 3.456], [10.413, 10.979, 4.555], [7.533, 2.699, 7.324], [0.841, 8.779, 7.047], [6.917, 7.575, 5.786], [0.813, 4.01, 9.848]]}}, "structure_relaxed_by_dft": {"cubic_cell_side_angstrom": 11.459, "positions_angstrom": {"La": [[4.696, 10.982, 3.331], [11.139, 10.705, 0.669], [8.878, 8.139, 2.895], [4.753, 3.593, 1.137], [6.584, 4.411, 4.469], [3.566, 8.134, 0.884], [7.563, 10.608, 5.978], [11.293, 3.995, 1.719], [0.591, 7.068, 10.36], [1.17, 5.292, 6.5], [10.239, 2.406, 5.012]], "O": [[6.231, 10.11, 8.581], [1.909, 9.177, 5.835], [9.873, 0.343, 3.213], [1.584, 6.924, 1.295], [1.226, 5.119, 8.777], [10.891, 3.254, 9.545], [1.543, 11.185, 8.993], [0.208, 7.351, 6.809], [4.32, 2.24, 5.955], [7.317, 8.69, 4.695], [1.664, 8.649, 8.489], [1.612, 9.33, 11.0], [5.352, 0.248, 10.511], [6.649, 3.762, 8.129], [5.248, 11.213, 5.646], [9.143, 3.572, 0.724], [10.582, 10.739, 9.856], [6.934, 3.513, 2.096], [7.611, 6.167, 5.571], [9.117, 3.253, 3.15], [10.867, 3.564, 6.932], [6.09, 3.393, 10.776], [10.827, 6.127, 2.688], [5.3, 7.641, 5.955], [3.149, 7.006, 10.228], [7.994, 3.089, 5.848], [8.837, 2.279, 8.196], [7.407, 8.327, 7.229], [3.782, 9.882, 9.568], [8.714, 10.209, 1.62], [1.023, 7.868, 3.727], [6.939, 6.32, 2.885], [4.36, 0.499, 8.042], [9.794, 6.769, 10.506], [7.206, 11.351, 3.595], [9.526, 0.28, 5.703], [8.213, 1.42, 1.595], [11.3, 10.053, 7.317], [0.452, 0.196, 4.713], [0.463, 2.324, 3.265], [2.824, 1.303, 4.033], [10.963, 8.5, 1.617], [3.414, 8.997, 3.53], [7.422, 5.572, 9.83], [11.135, 1.158, 7.909], [1.377, 11.362, 2.249], [4.425, 3.378, 3.566], [4.805, 5.063, 5.714], [7.689, 6.85, 0.66], [6.605, 1.332, 7.111], [2.361, 2.961, 1.082], [5.332, 7.642, 8.85], [10.038, 9.443, 4.46], [7.666, 8.204, 9.869], [3.442, 6.446, 7.547], [5.96, 8.315, 1.715], [5.221, 6.066, 1.001], [2.939, 0.898, 11.21], [0.495, 1.573, 0.169], [4.828, 5.14, 9.373], [4.92, 1.235, 1.536], [0.623, 4.831, 11.22], [2.917, 6.856, 5.112], [2.158, 3.664, 5.181], [4.138, 10.342, 1.033], [1.99, 2.852, 10.072]], "P": [[8.326, 2.973, 1.832], [6.39, 6.867, 1.577], [1.911, 2.035, 11.422]], "Si": [[5.038, 0.997, 6.657], [6.651, 8.516, 8.672], [2.165, 9.805, 9.55], [4.199, 6.465, 6.07], [3.398, 2.786, 4.673], [6.283, 4.419, 9.584], [8.214, 6.795, 10.523], [11.406, 11.154, 8.555], [4.939, 10.944, 9.154], [8.386, 0.048, 2.505], [2.356, 8.305, 4.522], [10.426, 2.59, 8.168], [0.404, 7.338, 2.325], [4.134, 6.552, 9.049], [4.382, 0.308, 0.353], [1.302, 0.933, 3.456], [10.433, 10.964, 4.568], [7.53, 2.686, 7.338], [0.847, 8.79, 7.031], [6.934, 7.566, 5.802], [0.822, 4.014, 9.856]]}}, "run_times": ["melt and quench on the learned potential PET-MAD-S 1.6 (with VASP's single points, to correct its pressure), 6 runs (101 to 102 atoms): 3,888 to 6,560 s each on 4 vCPUs (AMD EPYC, Intel Xeon).", "r²SCAN+rVV10 relaxation in VASP, 6 runs (101 to 102 atoms): 327 to 7,518 s each on 16 vCPUs (AMD EPYC, Intel Xeon).", "r²SCAN response to a field in VASP, 4 runs (101 to 102 atoms): 1,160 to 4,040 s each on 16 vCPUs (AMD EPYC, Intel Xeon).", "r²SCAN response to a field in VASP (again, by damped steps, as the Born charges had missed their sum rule), 2 runs (101 to 102 atoms): 2,449 to 3,713 s each on 16 vCPUs (AMD EPYC).", "r²SCAN+rVV10 force constants in VASP, 4 runs (101 to 102 atoms): 761 to 1,357 s each on 16 vCPUs (AMD EPYC).", "r²SCAN+rVV10 elastic constants in VASP, 6 runs (101 to 102 atoms): 1,051 to 1,710 s each on 16 vCPUs (AMD EPYC, Intel Xeon).", "HSE06 levels in VASP, 4 runs (101 to 102 atoms): 239 to 357 s each on 16 vCPUs (AMD EPYC).", "r²SCAN optical spectrum in VASP, 4 runs (101 to 102 atoms): 997 to 1,243 s each on 16 vCPUs (AMD EPYC)."]}